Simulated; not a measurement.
{"formula": "BaFe2(PO4)2", "space_group": "P1", "property": "shifts of the vibrations at Γ with pressure", "method": {"name": "harmonic modes at Γ, from force constants by displacements in r²SCAN+U, in cells with 2% less and more volume, with the shape and atoms relaxed, in the same magnetic order", "program": "The DFT code, with our own scripts for the modes and their slopes", "known_error": "We haven't tested a magnet's slopes against measurement, but in 14 insulators without moments, half of 62 measured slopes, all under 10 cm⁻¹ per GPa, were met within 0.4."}, "notes": ["A Grüneisen parameter is −d ln ν/d ln V, and a slope is that times the frequency over the bulk modulus, both at zero pressure and 0 K.", "In our tests, two codes' Grüneisen parameters differed by up to 0.15 for lines above 170 cm⁻¹, and mostly by up to 0.4 for those from 90 to 150, and none under 90 was compared. For a line near 90 cm⁻¹ that pressure softens fast, they were −5.9 and −4.4.", "Polar modes are taken at their transverse frequencies.", "The cell's angles change too, so the axes' changes needn't add up to the volume's.", "The remaining notes are on the crystal's structure and ground state.", "In our tests on oxides, the gap in r²SCAN with a U missed measured ones by 0.5 eV on average, and was about as often too wide as too narrow.", "r²SCAN+U can choose the wrong magnetic order, or give one to a crystal that really has none.", "With a U, an order of the d orbitals can distort a crystal far more than it really does."], "caution": "Some of these results are doubtful; see the notes after them.", "values": {"highest_mode_slope_cm-1_per_GPa": 6.4, "highest_mode_gruneisen_parameter": 0.36, "least_gruneisen_parameter_of_modes_from_50_cm-1": 0.0, "modes": [{"frequency_cm-1": 83, "symmetry": "A", "allowed_in": "Raman and infrared", "gruneisen_parameter": 4.3, "slope_cm-1_per_GPa": 5.5, "kinetic_energy_and_motion": "Ba 66%, Fe 17%"}, {"frequency_cm-1": 84, "symmetry": "A", "allowed_in": "Raman and infrared", "gruneisen_parameter": 4.3, "slope_cm-1_per_GPa": 5.5, "kinetic_energy_and_motion": "Ba 66%, Fe 16%"}, {"frequency_cm-1": 98, "symmetry": "A", "allowed_in": "Raman and infrared", "gruneisen_parameter": 4.9, "slope_cm-1_per_GPa": 7.4, "kinetic_energy_and_motion": "Ba 67%, O 20%"}, {"frequency_cm-1": 133, "symmetry": "A", "allowed_in": "Raman and infrared", "gruneisen_parameter": 1.4, "slope_cm-1_per_GPa": 2.9, "kinetic_energy_and_motion": "Fe 50%, O 38%"}, {"frequency_cm-1": 151, "symmetry": "A", "allowed_in": "Raman and infrared", "gruneisen_parameter": 0.6, "slope_cm-1_per_GPa": 1.3, "kinetic_energy_and_motion": "Fe 83%, O 16%"}, {"frequency_cm-1": 162, "symmetry": "A", "allowed_in": "Raman and infrared", "gruneisen_parameter": 1.0, "slope_cm-1_per_GPa": 2.5, "kinetic_energy_and_motion": "O 50%, Fe 44%"}, {"frequency_cm-1": 172, "symmetry": "A", "allowed_in": "Raman and infrared", "gruneisen_parameter": 1.49, "slope_cm-1_per_GPa": 3.9, "kinetic_energy_and_motion": "O 76%, P 19%; shifts PO₄ groups"}, {"frequency_cm-1": 181, "symmetry": "A", "allowed_in": "Raman and infrared", "gruneisen_parameter": 1.31, "slope_cm-1_per_GPa": 3.6, "kinetic_energy_and_motion": "O 73%, Fe 19%"}, {"frequency_cm-1": 187, "symmetry": "A", "allowed_in": "Raman and infrared", "gruneisen_parameter": 1.43, "slope_cm-1_per_GPa": 4.1, "kinetic_energy_and_motion": "O 83%"}, {"frequency_cm-1": 190, "symmetry": "A", "allowed_in": "Raman and infrared", "gruneisen_parameter": 1.42, "slope_cm-1_per_GPa": 4.1, "kinetic_energy_and_motion": "O 89%; turns PO₄ groups"}, {"frequency_cm-1": 229, "symmetry": "A", "allowed_in": "Raman and infrared", "gruneisen_parameter": 1.16, "slope_cm-1_per_GPa": 4.0, "kinetic_energy_and_motion": "Fe 51%, O 40%; stretches Fe–O"}, {"frequency_cm-1": 237, "symmetry": "A", "allowed_in": "Raman and infrared", "gruneisen_parameter": 1.84, "slope_cm-1_per_GPa": 6.6, "kinetic_energy_and_motion": "O 62%, Fe 34%"}, {"frequency_cm-1": 248, "symmetry": "A", "allowed_in": "Raman and infrared", "gruneisen_parameter": 0.77, "slope_cm-1_per_GPa": 2.9, "kinetic_energy_and_motion": "Fe 57%, O 35%"}, {"frequency_cm-1": 254, "symmetry": "A", "allowed_in": "Raman and infrared", "gruneisen_parameter": 1.36, "slope_cm-1_per_GPa": 5.2, "kinetic_energy_and_motion": "O 53%, Fe 44%"}, {"frequency_cm-1": 264, "symmetry": "A", "allowed_in": "Raman and infrared", "gruneisen_parameter": 0.58, "slope_cm-1_per_GPa": 2.3, "kinetic_energy_and_motion": "O 59%, P 39%; shifts PO₄ groups"}, {"frequency_cm-1": 308, "symmetry": "A", "allowed_in": "Raman and infrared", "gruneisen_parameter": 0.4, "slope_cm-1_per_GPa": 1.9, "kinetic_energy_and_motion": "Fe 67%, O 21%; stretches Fe–O"}, {"frequency_cm-1": 349, "symmetry": "A", "allowed_in": "Raman and infrared", "gruneisen_parameter": 0.86, "slope_cm-1_per_GPa": 4.6, "kinetic_energy_and_motion": "O 90%; turns PO₄ groups"}, {"frequency_cm-1": 384, "symmetry": "A", "allowed_in": "Raman and infrared", "gruneisen_parameter": 0.59, "slope_cm-1_per_GPa": 3.4, "kinetic_energy_and_motion": "O 100%; turns PO₄ groups"}, {"frequency_cm-1": 418, "symmetry": "A", "allowed_in": "Raman and infrared", "gruneisen_parameter": 0.48, "slope_cm-1_per_GPa": 3.1, "kinetic_energy_and_motion": "O 99%; bends PO₄ groups"}, {"frequency_cm-1": 428, "symmetry": "A", "allowed_in": "Raman and infrared", "gruneisen_parameter": 0.42, "slope_cm-1_per_GPa": 2.8, "kinetic_energy_and_motion": "O 99%; bends PO₄ groups"}, {"frequency_cm-1": 438, "symmetry": "A", "allowed_in": "Raman and infrared", "gruneisen_parameter": 0.36, "slope_cm-1_per_GPa": 2.4, "kinetic_energy_and_motion": "O 98%; bends PO₄ groups"}, {"frequency_cm-1": 451, "symmetry": "A", "allowed_in": "Raman and infrared", "gruneisen_parameter": 0.36, "slope_cm-1_per_GPa": 2.4, "kinetic_energy_and_motion": "O 97%; bends PO₄ groups"}, {"frequency_cm-1": 509, "symmetry": "A", "allowed_in": "Raman and infrared", "gruneisen_parameter": 0.0, "slope_cm-1_per_GPa": 0.0, "kinetic_energy_and_motion": "O 76%, P 24%; bends PO₄ groups"}, {"frequency_cm-1": 557, "symmetry": "A", "allowed_in": "Raman and infrared", "gruneisen_parameter": 0.16, "slope_cm-1_per_GPa": 1.4, "kinetic_energy_and_motion": "O 85%; bends PO₄ groups"}, {"frequency_cm-1": 574, "symmetry": "A", "allowed_in": "Raman and infrared", "gruneisen_parameter": 0.15, "slope_cm-1_per_GPa": 1.3, "kinetic_energy_and_motion": "O 71%, P 29%; bends PO₄ groups"}, {"frequency_cm-1": 582, "symmetry": "A", "allowed_in": "Raman and infrared", "gruneisen_parameter": 0.15, "slope_cm-1_per_GPa": 1.3, "kinetic_energy_and_motion": "O 71%, P 29%; bends PO₄ groups"}, {"frequency_cm-1": 586, "symmetry": "A", "allowed_in": "Raman and infrared", "gruneisen_parameter": 0.21, "slope_cm-1_per_GPa": 1.9, "kinetic_energy_and_motion": "O 70%, P 29%; bends PO₄ groups"}, {"frequency_cm-1": 591, "symmetry": "A", "allowed_in": "Raman and infrared", "gruneisen_parameter": 0.21, "slope_cm-1_per_GPa": 1.9, "kinetic_energy_and_motion": "O 69%, P 29%; bends PO₄ groups"}, {"frequency_cm-1": 914, "symmetry": "A", "allowed_in": "Raman and infrared", "gruneisen_parameter": 0.2, "slope_cm-1_per_GPa": 2.8, "kinetic_energy_and_motion": "O 73%, P 27%; stretches P–O"}, {"frequency_cm-1": 931, "symmetry": "A", "allowed_in": "Raman and infrared", "gruneisen_parameter": 0.2, "slope_cm-1_per_GPa": 2.9, "kinetic_energy_and_motion": "O 83%, P 16%; stretches P–O"}, {"frequency_cm-1": 938, "symmetry": "A", "allowed_in": "Raman and infrared", "gruneisen_parameter": 0.21, "slope_cm-1_per_GPa": 3.0, "kinetic_energy_and_motion": "O 59%, P 41%; stretches P–O antisymmetrically"}, {"frequency_cm-1": 946, "symmetry": "A", "allowed_in": "Raman and infrared", "gruneisen_parameter": 0.23, "slope_cm-1_per_GPa": 3.3, "kinetic_energy_and_motion": "O 96%; stretches P–O"}, {"frequency_cm-1": 947, "symmetry": "A", "allowed_in": "Raman and infrared", "gruneisen_parameter": 0.21, "slope_cm-1_per_GPa": 3.0, "kinetic_energy_and_motion": "O 62%, P 38%; stretches P–O antisymmetrically"}, {"frequency_cm-1": 956, "symmetry": "A", "allowed_in": "Raman and infrared", "gruneisen_parameter": 0.21, "slope_cm-1_per_GPa": 3.1, "kinetic_energy_and_motion": "O 59%, P 41%; stretches P–O antisymmetrically"}, {"frequency_cm-1": 1088, "symmetry": "A", "allowed_in": "Raman and infrared", "gruneisen_parameter": 0.47, "slope_cm-1_per_GPa": 7.8, "kinetic_energy_and_motion": "O 60%, P 40%; stretches P–O antisymmetrically"}, {"frequency_cm-1": 1168, "symmetry": "A", "allowed_in": "Raman and infrared", "gruneisen_parameter": 0.36, "slope_cm-1_per_GPa": 6.4, "kinetic_energy_and_motion": "O 56%, P 44%; stretches P–O antisymmetrically"}], "bulk_modulus_GPa": 66, "percent_change_of_axes_for_1_percent_of_volume": {"a": 0.13, "b": 0.12, "c": 0.67}}, "structure": {"cell": {"a": 4.882, "b": 4.887, "c": 8.27, "alpha": 73.25, "beta": 73.7, "gamma": 60.16}, "sites": [["Ba", "1a", 0, 0, 0], ["Fe", "1a", 0.1728, 0.1665, 0.4898], ["Fe", "1a", 0.8265, 0.8405, 0.5106], ["P", "1a", 0.4232, 0.4301, 0.7279], ["P", "1a", 0.5822, 0.5792, 0.2728], ["O", "1a", 0.1552, 0.4438, 0.6528], ["O", "1a", 0.2579, 0.853, 0.3394], ["O", "1a", 0.3497, 0.3614, 0.9215], ["O", "1a", 0.4347, 0.7567, 0.6679], ["O", "1a", 0.5769, 0.2495, 0.3419], ["O", "1a", 0.6369, 0.6411, 0.0791], ["O", "1a", 0.7536, 0.1609, 0.665], ["O", "1a", 0.8579, 0.5733, 0.3352]], "relaxed_in": "r²SCAN+U (U = 2.5 eV on Fe)", "starting_structure": "a calculated one from the Materials Project"}, "ground_state": {"method": "r²SCAN+U", "program": "dft", "energy_above_hull_meV_per_atom": 0, "magnetic_order": "antiferromagnetic"}, "notes_on_the_results": {"notes": ["Those differ slightly, which adds to the error of any difference between the runs, and can by itself fail a check.", "A separate calculation of its harmonic spectrum, by frozen waves, found no imaginary mode at its own wavevectors.", "The remaining notes are on the crystal's structure and ground state.", "The crystal's relaxation began in space group R-3 with 13 atoms in the primitive cell, and didn't keep that symmetry."]}, "run_times": {"this_property": ["r²SCAN+U relaxation in a fixed cell, 9 runs (26 atoms, 128 k-points, spin-polarised): from 83 s (1 step) to 4.2 min (7 steps) on 16 vCPUs (AMD EPYC), summing to 27 min.", "r²SCAN+U finite-difference Γ-point phonons with their ground state, 2 runs (26 atoms, 36 k-points, spin-polarised): 31 to 48 min each on 16 vCPUs (AMD EPYC).", "r²SCAN+U finite-difference Γ-point phonons with their ground state (26 atoms, 36 k-points, spin-polarised): 3.1 h on 16 vCPUs (AMD EPYC).", "Together these used 78 vCPU-hours."]}}